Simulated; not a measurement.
{"formula": "Ba4Si2Te5Se3", "space_group": "P1", "property": "spin–orbit splittings at the band edges", "method": {"name": "r²SCAN with spin–orbit coupling", "program": "dft", "known_error": "In our tests on 11 semiconductors with no atom heavier than tellurium, r²SCAN's split-off energies were typically 5% under the measured ones (in Carrier and Wei, arXiv:cond-mat/0403409), while its gaps are usually too narrow, and its spin splittings have had only one test against measurement (Sakano et al., arXiv:1205.3005)."}, "notes": ["The bands, and so the gap, were made self-consistent with spin–orbit coupling, with no atom moved.", "Coordinates of k are in the reciprocal axes of the conventional cell.", "The remaining notes are on the crystal's structure and ground state.", "The gap in r²SCAN+rVV10 is typically 20 to 30% too narrow, by our tests.", "With spin–orbit coupling a gap in r²SCAN+rVV10 is usually too narrow, so it needn't be nearer the real one than the gap without."], "values": {"r²SCAN_gap_without_the_coupling_eV": 1.8, "r²SCAN_gap_with_the_coupling_eV": 1.66, "valence_top_at": "Γ", "conduction_bottom_at": "near k = (0, 0.24, −0.04)", "valence_spin_splitting_meV": 0, "valence_spin_splitting_coefficient_α_eV_Å": "under 0.05", "conduction_spin_splitting_meV": 5}, "structure": {"cell": {"a": 7.277, "b": 7.364, "c": 9.447, "alpha": 71.27, "beta": 89.91, "gamma": 89.97}, "sites": [["Ba", "1a", 0, 0, 0], ["Ba", "1a", 0.0003, 0.9572, 0.5092], ["Ba", "1a", 0.4804, 0.4639, 0.3772], ["Ba", "1a", 0.4864, 0.4251, 0.9035], ["Si", "1a", 0.487, 0.0049, 0.7416], ["Si", "1a", 0.9902, 0.4149, 0.1545], ["Te", "1a", 0.4928, 0.8086, 0.5677], ["Te", "1a", 0.494, 0.8429, 0.0202], ["Te", "1a", 0.754, 0.2279, 0.6791], ["Te", "1a", 0.9918, 0.6124, 0.3273], ["Te", "1a", 0.9946, 0.5866, 0.8785], ["Se", "1a", 0.2387, 0.216, 0.2095], ["Se", "1a", 0.2412, 0.2033, 0.6866], ["Se", "1a", 0.7433, 0.2169, 0.2097]], "relaxed_in": "r²SCAN+rVV10", "starting_structure": "a guess, made by putting other elements into another crystal's structure, and relaxing or resizing it with learned potentials"}, "ground_state": {"method": "r²SCAN+rVV10", "program": "dft", "energy_above_hull_meV_per_atom": 7, "magnetic_order": "none"}, "notes_on_the_results": {"notes": ["Without the coupling, neither edge is a threefold level that lies clear of the other bands, so no split-off energy is given.", "Spins at the valence edge: the band's two branches lie within 1 meV of each other. Near Γ they have no splitting that is linear in k, or one with a coefficient under 0.05 eV Å. The fit gives about 0.046, which is too small to be resolved here.", "Spins at the conduction edge: the band's two branches lie 5.1 meV apart. The edge is a valley away from the k-points at which time reversal makes them meet, so it has no linear coefficient. Of such points the band comes nearest to the edge at Γ, 3.4 meV higher, near which its branches part by 2αk, with α of 0.07 eV Å along [3 −1 0], under 0.05 roughly along [0 1 −3], and next to nothing at right angles to both."]}, "run_times": {"this_property": ["r²SCAN single point (14 atoms, 24 k-points): 20 s on 4 vCPUs (AMD EPYC).", "r²SCAN single point (14 atoms, 90 k-points): 22 s on 16 vCPUs (AMD EPYC).", "r²SCAN single point with band energies (14 atoms, 24 k-points, bands at 106 k-points): 42 s on 16 vCPUs (AMD EPYC).", "r²SCAN single point with band energies (14 atoms, 24 k-points, bands at 16 k-points): 32 s on 4 vCPUs (AMD EPYC).", "r²SCAN+SOC single point with band energies (14 atoms, 24 k-points, with a search for the band edges over many further k-points): 2.0 min on 16 vCPUs (AMD EPYC).", "Together these used 53 vCPU-minutes."]}}